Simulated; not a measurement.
{"material": "amorphous La₂O₃", "defect": "As in place of La", "method": "These results are calculated by density functional theory, in the hybrid HSE06 unless a key names another functional. The film is modelled by 6 periodic cells, with no surface, which were chosen from 9 for a low energy and a wide gap. First the learned potential PET-MAD-S 1.6 quenched them from the melt at about 400 K/ps, with springs to keep hot anions from pairing. r²SCAN then aged each by keeping whichever of over 100 local disturbances lowered it, and r²SCAN+rVV10 relaxed it to zero stress. Plain r²SCAN then relaxed its atoms once more. Each site is a random La atom of a cell. The film only relaxes about the defect, and isn't melted or annealed with it, so an impurity that was there during growth may be bonded otherwise. Our plane-wave PAW DFT code relaxed each charge at fixed volume and spin, first in r²SCAN (500 eV) from distorted starts and from the neighbouring charges' structures, and then in HSE06 (450 eV) from the best of those, at Γ. Spin–orbit coupling and zero-point motion are left out. Charged cells have Kumagai and Oba's correction, and vertical levels that of Gake et al., both in our own code, with the film's dielectric constants from perturbation theory in r²SCAN, at Γ in one to three of its cells.", "known_error": "In our tests, mostly on vacancies, H and main-group guests in oxides and nitrides, a site's thermodynamic level in HSE06 moved by 0.05 eV in VASP at the same structures (root mean square), by 0.2 in a cell four times as large, and by 0.2 with 60% more starts, which moved a mean of six sites by 0.1. Most hardly moved, and a few by 1 eV or more. Those starts moved HSE06's vertical levels by 0.4 eV, and formation energies in both HSE06 and r²SCAN by 0.2, apart from two sites in Si₃N₄. Where we compared them, HSE06's gaps of such cells lay from about 1.5 eV under measured ones (SiO₂ and AlN) to about 1 over (Nb₂O₅), so whether a level near an edge is in a real film's gap isn't settled.", "check_against_measurements": "In HSE06, eleven vertical levels in amorphous oxides were 0.9 eV from measured absorption, photoemission and detrapping energies (root mean square), which misses our bar of 0.6, though an absorption also has the attraction that these leave out. The error in a change was 1.2 eV, against 2.1 for predicting none. HSE06's thermodynamic levels in two silicate glasses failed against redox potentials in melts: under 80% of pairs were in order, and changes were worse than predicting none. A melt compensates each charge and these cells don't, and the errors follow the defect's charge, by about 1 eV for each unit.", "definitions": "A level is the Fermi level at which two relaxed charges are equal in energy, whatever barrier lies between them. A vertical level keeps the atoms of its first charge, and has no attraction between electron and hole. Each method's edges are its own highest filled and lowest empty levels of the same cell with nothing added. They can be tail states, and they and the film's own traps can lie on the miscoordinated atoms that a fast quench leaves. U is the level at which a charge gains an electron less that at which it loses one. It is given only at sites where every carrier is on or beside the defect, and the spin on the As changes in both steps with no bond between anions made or broken, so its mean needn't be the difference of the mean levels. A carrier counts as spread if under about half of it lies in a sphere of 15 atoms' volume. So small a cell can't hold a shallow, hydrogen-like state. A state with no unpaired electron is spin-restricted. Each method has its own state of each charge, which is the lowest that it found, except that one with a spread carrier has to be 0.7 eV lower to count, and one with a carrier trapped elsewhere 0.5 eV. Charges that weren't tried can be lower, as the film itself can trap further carriers. A bond is any contact within 0.45 Å of the covalent radii's sum that no third atom bridges at over 80°. Formation energies have the Fermi level at the method's own valence edge, and exchange atoms with black As and double hcp La. They leave out what the glass itself gained, where undoing the defect shows a gain. If the As held all the change, its formal valence would be the charge plus 3. An atom's spin or share is that in its Voronoi cell.", "charges_tried": ["+2", "+1", "0", "−1"], "site": "3 of 6", "caution": "Some of these results are doubtful; see the notes after them.", "place_angstrom": [1.81, 8.53, 3.94], "bonds_of_the_La_that_was_there_in_r2scan": "O at 2.31, O at 2.37, O at 2.38, O at 2.39, O at 2.57, O at 2.78 Å", "the_host_cells_atoms_by_number_of_bonds_in_r2scan": {"La": {"5": 4, "6": 26, "7": 11, "8": 1}, "O": {"3": 3, "4": 49, "5": 10, "6": 1}}, "structure_before_relaxing_made_from_the_r2scan_host": {"lattice_angstrom": [[12.016, 0.162, -0.108], [0.164, 12.496, -0.089], [-0.107, -0.09, 12.37]], "positions_angstrom": {"La1": [8.09, 1.04, 2.44], "La2": [10.42, 8.41, 5.29], "La3": [-0.1, 2.39, 2.33], "La4": [3.98, 11.62, 10.92], "La5": [6.99, 3.82, 8.95], "La6": [6.84, 1.63, 11.67], "La7": [10.46, 0.33, 5.22], "La8": [6.87, 6.96, 11.58], "La9": [8.24, 8.17, 2.29], "La10": [6.95, 2.65, 5.37], "La11": [9.88, 7.03, 9.17], "La12": [1.73, 8.96, 7.64], "La13": [0.61, 5.46, 6.5], "La14": [4.09, 5.59, 7.23], "La15": [5.44, 10.59, 2.0], "La16": [4.31, 4.54, 11.42], "La17": [10.5, 10.83, 1.85], "La18": [5.06, 8.24, 4.88], "La19": [2.74, 5.06, 3.24], "La20": [1.53, 2.1, 5.25], "La21": [10.28, 0.56, 11.14], "La22": [1.36, 2.12, 11.33], "La23": [0.82, 9.83, 11.17], "La24": [10.09, 4.97, 3.71], "La25": [10.39, 3.1, 8.25], "La26": [7.29, 0.26, 8.06], "La27": [10.23, 10.38, 8.37], "La28": [7.69, 10.49, 11.68], "La29": [0.91, -0.04, 8.38], "La30": [6.61, 9.13, 8.41], "La31": [4.17, 1.62, 1.96], "La32": [3.94, 2.12, 8.11], "La33": [3.46, 7.8, 0.71], "La34": [1.84, 11.6, 1.88], "La35": [6.62, 4.45, 1.97], "La36": [7.77, 6.21, 6.21], "La37": [7.89, 10.69, 4.97], "La38": [4.38, 11.75, 5.57], "La39": [9.56, 4.2, 12.11], "La40": [11.58, 7.22, 1.03], "La41": [1.01, 6.06, 10.17], "O42": [9.82, 9.05, 0.65], "O43": [1.26, 7.61, 11.94], "O44": [11.86, 8.51, 9.18], "O45": [8.92, 2.59, 10.29], "O46": [5.72, 7.41, 7.06], "O47": [6.34, 10.86, 6.94], "O48": [0.58, 9.56, 2.28], "O49": [10.22, 6.06, 5.81], "O50": [6.15, 2.35, 3.12], "O51": [3.91, 8.79, 2.81], "O52": [0.32, 0.38, 3.64], "O53": [2.62, 3.73, 6.58], "O54": [11.26, 2.4, 12.38], "O55": [11.62, 11.53, 9.78], "O56": [3.37, 6.47, 4.98], "O57": [8.02, 0.51, 4.67], "O58": [4.53, 4.22, 9.1], "O59": [2.13, 6.62, 8.14], "O60": [2.72, 0.95, 9.76], "O61": [5.93, 1.59, 9.54], "O62": [8.09, 8.43, 10.17], "O63": [5.25, 2.86, 0.33], "O64": [6.81, 4.64, 11.18], "O65": [5.87, 10.48, 10.16], "O66": [5.72, 10.38, 4.26], "O67": [11.59, 5.16, 8.44], "O68": [8.32, 2.35, 7.31], "O69": [7.88, 10.73, 2.4], "O70": [11.08, 4.86, 1.6], "O71": [0.34, 4.13, 4.52], "O72": [11.8, 1.82, 9.55], "O73": [8.12, 6.11, 1.14], "O74": [1.67, 6.81, 2.33], "O75": [3.26, 9.58, 5.79], "O76": [7.74, 4.77, 4.2], "O77": [6.17, 4.46, 6.73], "O78": [0.59, 7.74, 5.82], "O79": [8.89, 12.37, 12.69], "O80": [10.71, 6.13, 11.22], "O81": [5.46, 1.21, 6.56], "O82": [3.86, 12.18, 3.16], "O83": [8.54, 5.4, 8.36], "O84": [1.99, 4.29, 11.29], "O85": [2.57, 0.61, 6.73], "O86": [9.27, 11.73, 6.82], "O87": [14.35, 10.63, 9.37], "O88": [2.57, 0.74, 0.43], "O89": [5.75, -0.14, 0.42], "O90": [3.02, 10.16, 12.54], "O91": [4.43, 5.47, 1.65], "O92": [7.6, 8.12, 4.58], "O93": [12.02, 11.83, 0.25], "O94": [8.65, 11.66, 9.81], "O95": [4.6, 6.82, 11.29], "O96": [10.21, 10.54, 4.2], "O97": [9.96, 2.22, 3.42], "O98": [6.44, 8.77, 0.72], "O99": [10.35, 7.37, 3.17], "O100": [0.09, 10.6, 7.09], "O101": [2.34, 2.74, 2.95], "O102": [8.15, 2.97, 0.99], "O103": [11.69, 1.76, 6.62], "O104": [8.92, 8.48, 7.31], "As105": [1.81, 8.53, 3.94]}}, "gap_in_hse06_ev": 4.67, "gap_in_r2scan_ev": 3.67, "levels": [{"charges": "+2/+1", "above_valence_edge_in_hse06_ev": 3.28, "below_conduction_edge_in_hse06_ev": 1.38, "above_valence_edge_in_r2scan_ev": 2.48}, {"charges": "+1/0", "above_valence_edge_in_hse06_ev": 1.13, "below_conduction_edge_in_hse06_ev": 3.54, "above_valence_edge_in_r2scan_ev": 0.52}, {"charges": "0/−1", "above_valence_edge_in_hse06_ev": 3.67, "below_conduction_edge_in_hse06_ev": 0.99, "above_valence_edge_in_r2scan_ev": 2.85}, {"charges": "+2/0", "above_valence_edge_in_hse06_ev": 2.21, "below_conduction_edge_in_hse06_ev": 2.46, "above_valence_edge_in_r2scan_ev": 1.5}], "vertical_levels": [{"from_charge": "+1", "to_charge": "+2", "above_valence_edge_in_hse06_ev": 0.73, "below_conduction_edge_in_hse06_ev": 3.94}, {"from_charge": "+1", "to_charge": "0", "above_valence_edge_in_hse06_ev": 3.61, "below_conduction_edge_in_hse06_ev": 1.06}, {"from_charge": "0", "to_charge": "+1", "above_valence_edge_in_hse06_ev": -0.14, "below_conduction_edge_in_hse06_ev": 4.81, "notes_on_hse06": ["Here it lies within the valence band."]}, {"from_charge": "−1", "to_charge": "0", "above_valence_edge_in_hse06_ev": 1.07, "below_conduction_edge_in_hse06_ev": 3.59}], "u_by_charge_in_hse06_ev": {"+1": -2.15, "0": 2.54}, "states_in_hse06": [{"charge": "+2", "unpaired_electrons": 0, "lowest_of_the_charges_tried_at_fermi_levels": "below 2.21 eV", "correction_included_in_hse06_ev": 0.0, "bonds_of_the_added_As": "O at 1.68, O at 1.69, O at 1.70, O at 1.70 Å", "other_minima": [{"uncorrected_energy_over_this_in_hse06_ev": 0.16, "unpaired_electrons": 0}], "unpaired_electrons_tried_in_either_method": [0], "starts": {"HSE06": 2, "r²SCAN": 12}, "largest_force_ev_per_angstrom": 0.056, "relaxed_positions_of_atoms_that_moved_over_0.15_angstrom": {"La1": [8.23, 1.25, 2.43], "La2": [10.43, 8.45, 5.12], "La3": [0.11, 2.39, 2.32], "La4": [4.04, 11.4, 10.8], "La9": [8.07, 8.11, 2.35], "La12": [1.86, 9.04, 7.61], "La17": [10.27, 10.78, 1.79], "La18": [4.88, 8.28, 5.04], "La19": [2.76, 5.12, 3.39], "La30": [6.68, 9.12, 8.28], "La31": [4.09, 1.71, 2.07], "La34": [1.79, 11.58, 2.08], "La40": [11.34, 7.16, 0.91], "O42": [9.63, 8.98, 0.62], "O47": [6.47, 10.95, 6.89], "O48": [0.44, 9.43, 2.72], "O49": [10.4, 6.18, 5.73], "O51": [3.04, 8.93, 3.3], "O52": [0.42, 0.46, 3.71], "O53": [2.55, 3.75, 6.76], "O56": [3.71, 6.23, 5.05], "O60": [2.73, 0.85, 9.9], "O64": [6.74, 4.79, 11.11], "O65": [5.85, 10.25, 10.13], "O69": [7.8, 10.64, 2.31], "O74": [1.43, 6.94, 2.53], "O75": [3.71, 9.68, 6.37], "O78": [0.96, 7.98, 5.07], "O83": [8.65, 5.31, 8.27], "O88": [1.99, 1.15, 1.02], "O89": [5.75, -0.29, 0.18], "O92": [7.8, 8.2, 4.65], "O93": [11.99, 11.51, 0.36], "O95": [4.43, 6.85, 11.3], "O98": [5.95, 8.53, 1.06], "O101": [2.58, 2.87, 3.31], "As105": [1.46, 8.35, 3.49]}}, {"charge": "+1", "unpaired_electrons": 1, "carriers": "on or beside the defect", "correction_included_in_hse06_ev": -0.07, "bonds_of_the_added_As": "O at 1.72, O at 1.75, O at 1.85, O at 2.01 Å", "atoms_with_most_spin": [{"atom": "As105", "spin": 0.33}, {"atom": "O78", "spin": 0.25, "from_the_added_atom_angstrom": 2.0, "bonds": "As at 2.01, La at 2.33, La at 2.56, La at 2.74 Å"}, {"atom": "O51", "spin": 0.23, "from_the_added_atom_angstrom": 1.9, "bonds": "As at 1.85, La at 2.52, La at 2.72, La at 2.84, La at 3.00 Å"}], "other_minima": [{"uncorrected_energy_over_this_in_hse06_ev": 0.1, "unpaired_electrons": 1}, {"uncorrected_energy_over_this_in_hse06_ev": 0.75, "unpaired_electrons": 1, "carriers": "some trapped elsewhere in the film"}], "unpaired_electrons_tried_in_either_method": [1], "starts": {"HSE06": 3, "r²SCAN": 25}, "largest_force_ev_per_angstrom": 0.046, "relaxed_positions_of_atoms_that_moved_over_0.15_angstrom": {"La1": [8.19, 1.21, 2.44], "La2": [10.63, 8.47, 5.07], "La3": [0.11, 2.35, 2.32], "La4": [4.04, 11.41, 10.78], "La9": [8.08, 8.11, 2.33], "La12": [1.85, 9.01, 7.55], "La17": [10.31, 10.78, 1.81], "La18": [4.94, 8.31, 4.97], "La19": [2.75, 5.16, 3.38], "La31": [4.06, 1.73, 2.07], "La34": [1.82, 11.52, 2.09], "La40": [11.42, 7.16, 0.96], "O47": [6.46, 10.96, 6.92], "O48": [0.55, 9.47, 2.99], "O49": [10.34, 6.18, 5.73], "O51": [3.32, 9.05, 2.92], "O53": [2.57, 3.77, 6.73], "O56": [3.8, 6.24, 5.0], "O60": [2.73, 0.87, 9.89], "O65": [5.85, 10.27, 10.12], "O69": [7.82, 10.61, 2.32], "O74": [1.55, 7.06, 2.58], "O75": [3.67, 9.69, 6.29], "O78": [0.87, 7.74, 5.33], "O88": [1.98, 1.14, 1.01], "O89": [5.76, -0.3, 0.19], "O93": [12.03, 11.45, 0.38], "O98": [6.04, 8.57, 0.96], "O101": [2.53, 2.89, 3.28], "As105": [1.74, 8.43, 3.66]}}, {"charge": "0", "unpaired_electrons": 0, "carriers": "on or beside the defect", "lowest_of_the_charges_tried_at_fermi_levels": "above 2.21 eV and below 3.67 eV", "bonds_of_the_added_As": "O at 1.77, O at 1.79, O at 1.79 Å", "unpaired_electrons_tried_in_either_method": [0, 2], "starts": {"HSE06": 3, "r²SCAN": 38}, "largest_force_ev_per_angstrom": 0.011, "relaxed_positions_of_atoms_that_moved_over_0.15_angstrom": {"La1": [8.33, 1.26, 2.45], "La3": [0.15, 2.43, 2.28], "La4": [4.08, 11.45, 10.7], "La7": [10.64, 0.09, 5.33], "La17": [10.36, 10.8, 1.76], "La18": [4.87, 8.3, 4.95], "La19": [2.68, 5.21, 3.37], "La20": [1.53, 2.2, 5.39], "La30": [6.7, 9.08, 8.23], "La31": [4.11, 1.77, 2.1], "La40": [11.44, 7.22, 0.94], "O42": [9.67, 9.02, 0.6], "O51": [3.23, 9.1, 2.87], "O53": [2.6, 3.71, 6.77], "O56": [3.59, 6.32, 5.06], "O57": [8.22, 0.55, 4.62], "O65": [5.9, 10.34, 10.01], "O74": [1.6, 7.05, 2.38], "O75": [3.59, 9.68, 6.21], "O78": [0.4, 7.7, 6.16], "O82": [3.91, 12.24, 3.03], "O88": [2.06, 1.22, 0.97], "O89": [5.78, -0.32, 0.13], "O97": [10.12, 2.44, 3.22], "O98": [6.07, 8.61, 0.94], "O100": [0.07, 10.79, 7.0], "O101": [2.57, 2.91, 3.31], "As105": [1.59, 8.56, 3.34]}}, {"charge": "−1", "unpaired_electrons": 1, "carriers": "on or beside the defect", "lowest_of_the_charges_tried_at_fermi_levels": "above 3.67 eV", "correction_included_in_hse06_ev": 0.16, "bonds_of_the_added_As": "O at 1.75, O at 1.76, La at 3.37 Å", "atoms_with_most_spin": [{"atom": "As105", "spin": 0.61}, {"atom": "O48", "spin": 0.12, "from_the_added_atom_angstrom": 1.8, "bonds": "As at 1.75, La at 2.50, La at 2.56, La at 2.83 Å"}], "other_minima": [{"uncorrected_energy_over_this_in_hse06_ev": 0.61, "unpaired_electrons": 1, "carriers": "some trapped elsewhere in the film"}], "unpaired_electrons_tried_in_either_method": [1], "starts": {"HSE06": 2, "r²SCAN": 28}, "largest_force_ev_per_angstrom": 0.021, "relaxed_positions_of_atoms_that_moved_over_0.15_angstrom": {"La1": [8.2, 1.2, 2.47], "La2": [10.53, 8.37, 5.18], "La3": [0.09, 2.42, 2.32], "La4": [4.06, 11.37, 10.78], "La8": [6.99, 6.91, 11.34], "La9": [8.02, 8.11, 2.25], "La17": [10.28, 10.82, 1.79], "La18": [4.81, 8.33, 4.84], "La19": [2.66, 5.2, 3.37], "La20": [1.55, 2.15, 5.41], "La25": [10.46, 2.95, 8.29], "La28": [7.66, 10.45, 11.53], "La30": [6.69, 9.07, 8.23], "La31": [4.08, 1.73, 2.12], "La36": [7.65, 6.29, 6.09], "La40": [11.36, 7.21, 0.95], "O47": [6.47, 10.95, 6.91], "O48": [0.44, 9.45, 2.08], "O51": [4.65, 8.52, 2.52], "O53": [2.55, 3.71, 6.82], "O56": [3.55, 6.26, 5.07], "O60": [2.79, 0.84, 9.92], "O62": [8.25, 8.62, 10.05], "O63": [5.09, 2.74, 0.29], "O65": [5.85, 10.33, 9.95], "O67": [11.4, 5.12, 8.5], "O73": [8.0, 6.11, 1.01], "O74": [1.58, 7.13, 2.48], "O75": [3.5, 9.73, 6.19], "O78": [0.48, 7.6, 6.1], "O80": [10.55, 6.15, 11.2], "O82": [3.86, 12.17, 3.0], "O83": [7.88, 6.01, 8.67], "O88": [2.0, 1.2, 1.03], "O89": [5.74, -0.32, 0.13], "O91": [4.23, 5.35, 1.64], "O92": [7.41, 8.12, 4.55], "O94": [8.68, 11.81, 9.77], "O98": [6.64, 8.84, 0.38], "O99": [10.17, 7.3, 3.11], "O101": [2.54, 2.89, 3.34], "O104": [9.0, 8.59, 7.13], "As105": [1.27, 8.61, 3.38]}}], "notes_on_the_results": {"caution": ["This cell began to crystallise in the search, at one charge or more, by the strength of its Bragg reflections. So its levels and bonds needn't be an amorphous film's, and its searched states are given no formation energy."]}}